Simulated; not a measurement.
{"formula": "Sr2MgCrN4", "space_group": "Pmmn", "property": "band gap", "method": {"name": "HSE06, without phonons or spin–orbit coupling, but for the values that name the coupling", "program": "dft", "known_error": "In our tests on eight compounds of Cr, Fe, Co or Ni without moments, HSE06's gap was always wider than the measured one, by 0.5 to 2.3 eV, about as much as it lay above plain r²SCAN's."}, "notes": ["HSE06's band edges were sought on its k-mesh, at points where the ground state's bands lie at or near their edges, and where its own levels pointed to a narrower gap. So a place that symmetry doesn't fix is usually taken from those bands, and is only rough.", "Coordinates of k are in the reciprocal axes of the conventional cell."], "structure": {"origin_choice": 2, "cell": {"a": 5.724, "b": 6.939, "c": 6.045}, "sites": [["Sr", "4e", 0.25, 0.0023, 0.2391], ["Mg", "2a", 0.25, 0.25, 0.7896], ["Cr", "2b", 0.25, 0.75, 0.8058], ["N", "4e", 0.25, 0.5346, 0.6554], ["N", "4f", 0.5119, 0.25, 0.0185]], "relaxed_in": "r²SCAN", "starting_structure": "a calculated one from the Alexandria database"}, "values": {"band_gap_eV": 1.97, "gap_type": "indirect", "valence_top_at": "zone-boundary point k = (0, 0, 0.5)", "conduction_bottom_at": "near k = (0, 0, 0.28)", "least_direct_gap_eV": 2.01, "least_direct_gap_at": "zone-boundary point k = (0, 0, 0.5)", "band_gap_with_spin_orbit_eV": 1.97}, "ground_state": {"method": "r²SCAN", "program": "dft", "energy_above_hull_meV_per_atom": 49, "band_gap_eV": 1.19, "magnetic_order": "none"}, "notes_on_the_results": {"notes": ["At their nearest, the two edges' k-points lie 0.23 Å⁻¹ apart.", "Spin–orbit coupling doesn't change the gap in r²SCAN on this structure, and so is taken not to change HSE06's."]}, "run_times": {"this_property": ["HSE06 single point with band energies (16 atoms, 64 k-points, bands at 1 k-point): 28 s on 16 vCPUs (AMD EPYC).", "r²SCAN+SOC single point with band energies (16 atoms, 36 k-points, with a search for the band edges over many further k-points): 15 s on 16 vCPUs (AMD EPYC).", "Together these used 11 vCPU-minutes.", "Of these, the runs added for a study of the band edges with spin–orbit coupling (methods run: r²SCAN+SOC) used 4.0 vCPU-minutes.", "A calculation may also rest on runs that weren't added for it."]}}